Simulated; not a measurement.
{"formula": "Sc4RhZn3", "space_group": "Pmmm", "property": "optical response and colour of a metal", "method": {"name": "r²SCAN", "program": "dft", "known_error": "In our tests on 21 metals, its reflectance near 633 nm missed the measured one by 4 percentage points in the median, but by 19 to 28 in copper, TiN and AuAl₂, and in an earlier test by 38 in VN."}, "notes": ["The spectrum is that of independent particles, without local fields or spin–orbit coupling. The free electrons' damping isn't calculated, but taken as 0.1 eV. The transitions between bands are smeared by 0.1 eV, and their lifetimes, which would smooth peaks and dips, are left out.", "A reflectance is a flat surface's at normal incidence, and the colour is that of its mirror reflection in daylight. They and ε are means over polarisations. The film is free-standing and has that mean ε, and the sunlight is AM1.5G. The sphere is far smaller than the wavelength, and a value for a range is a mean over photon energy.", "The lowest plasmon is taken as the first energy at which ε₁ rises through zero with an ε₂ under 2, or under 5 if that zero is sharp. The strongest peak of energy loss can lie far higher. Over 8 eV ε₁ often grazes zero, so the plasmon can be many eV wide, and another zero could have counted. Its energy hasn't been tested against measurement."], "structure": {"cell": {"a": 3.308, "b": 4.672, "c": 9.298}, "sites": [["Sc", "1a", 0, 0, 0], ["Sc", "1c", 0, 0, 0.5], ["Sc", "2r", 0, 0.5, 0.2389], ["Rh", "1f", 0.5, 0.5, 0], ["Zn", "1h", 0.5, 0.5, 0.5], ["Zn", "2s", 0.5, 0, 0.2518]], "relaxed_in": "r²SCAN", "starting_structure": "a calculated one from the Alexandria database"}, "values": {"unscreened_plasma_energy_of_free_electrons_eV": 4.41, "least_unscreened_plasma_energy_over_polarisations_eV": 3.74, "polarisation_of_plasmon_and_onset": "along a", "lowest_plasmon_eV": 13.26, "interband_onset_eV": null, "reflectance_percent": {"450 nm": 43, "550 nm": 45, "633 nm": 50, "650 nm": 51}, "permittivity_at_633_nm": {"ε1": -1.0, "ε2": 15}, "interband_ε2": {"0.5 eV": 40, "0.75 eV": 20, "1 eV": 16, "1.25 eV": 13, "1.5 eV": 16, "2 eV": 14, "3 eV": 11, "5 eV": 9.2}, "plasmonic_quality_−ε1/ε2_at_633_nm": 0.07, "colour_CIELAB": {"L*": 74, "a*": 3, "b*": 4, "C*": 5}, "sunlight_absorbed_by_an_opaque_piece_percent": 46, "daylight_through_a_10_nm_film_percent": 34, "width_of_hyperbolic_range_eV": 0.0, "absorption_of_a_small_sphere_in_water_um2_per_um3": {"400 to 700 nm": 19, "700 to 1350 nm": 8.3}, "mean_interband_ε2_from_800_to_2500_nm": 19}, "ground_state": {"method": "r²SCAN", "program": "dft", "energy_above_hull_meV_per_atom": 10, "magnetic_order": "none"}, "notes_on_the_results": {"notes": ["The free electrons' plasma energy is 4.41 eV (5.0 along a, 4.4 along b and 3.7 along c). The plasmon is given for light polarised along a, where the crystal conducts best. That polarisation's ε₁ first rises through zero at 1.54 eV, but with an ε₂ of 13 that is too damped to count as a plasmon. The lowest zero that is sharp, or has little loss, is the plasmon at 13.26 eV.", "For light polarised along a, the ε₂ of the transitions between bands is already over 1 at 0.3 eV, the lowest energy that is looked at, so no onset is given. A clear window, in which it stays under 1 just above the plasmon, is looked for only where the plasmon lies under 5 eV.", "At 633 nm, by axis, ε is 0.87 + 14i along a, −1.5 + 15i along b and −2.5 + 17i along c. Depending on the polarisation, it reflects 47% along a, 51% along b and 54% along c, a contrast of 7 points.", "The absorption of a small sphere of it in water has no strong, clear peak between 0.5 and 5 eV, but rises to 56 μm² per μm³ by 5 eV. The sphere's plasmon needs ε₁ near −3.5 and a small ε₂.", "From 1.56 eV to 2.51 eV, ε₁ is negative for one polarisation and positive for another, and that is the widest of several such stretches. But to count as hyperbolic it has to be larger in size than ε₂ in both, and no such range is 0.05 eV wide. Within that stretch it comes nearest at 1.86 eV, where ε is 1.3 + 14i along a, −1.3 + 17i along b and −1.8 + 18i along c."]}, "run_times": {"this_property": ["r²SCAN single point with independent-particle optics (8 atoms, 420 k-points, 210-point k-mesh for the optics, 119 bands, k·p interpolation between the k-points): 84 s on 4 vCPUs (AMD EPYC)."]}}